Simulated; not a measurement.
{"formula": "Zr6Sb2P", "space_group": "P-62m", "property": "optical response and colour of a metal", "method": {"name": "r²SCAN", "program": "dft", "known_error": "In our tests on 21 metals, its reflectance near 633 nm missed the measured one by 4 percentage points in the median, but by 19 to 28 in copper, TiN and AuAl₂, and in an earlier test by 38 in VN."}, "notes": ["The spectrum is that of independent particles, without local fields or spin–orbit coupling. The free electrons' damping isn't calculated, but taken as 0.1 eV. The transitions between bands are smeared by 0.1 eV, and their lifetimes, which would smooth peaks and dips, are left out.", "A reflectance is a flat surface's at normal incidence, and the colour is that of its mirror reflection in daylight. They and ε are means over polarisations. The film is free-standing and has that mean ε, and the sunlight is AM1.5G. The sphere is far smaller than the wavelength, and a value for a range is a mean over photon energy. The dip is the lowest clear local minimum from 390 to 750 nm, and its place is only rough.", "The lowest plasmon is taken as the first energy at which ε₁ rises through zero with an ε₂ under 2, or under 5 if that zero is sharp. The strongest peak of energy loss can lie far higher. Over 8 eV ε₁ often grazes zero, so the plasmon can be many eV wide, and another zero could have counted. Its energy hasn't been tested against measurement."], "structure": {"cell": {"a": 7.575, "c": 3.859}, "sites": [["Zr", "3f", 0.2413, 0, 0], ["Zr", "3g", 0.6124, 0, 0.5], ["Sb", "2c", "1/3", "2/3", 0], ["P", "1b", 0, 0, 0.5]], "relaxed_in": "r²SCAN", "starting_structure": "a guess, made by putting other elements into another crystal's structure, and relaxing or resizing it with learned potentials"}, "values": {"unscreened_plasma_energy_of_free_electrons_eV": 2.31, "least_unscreened_plasma_energy_over_polarisations_eV": 2.22, "polarisation_of_plasmon_and_onset": "along c", "lowest_plasmon_eV": 17.63, "interband_onset_eV": null, "reflectance_percent": {"450 nm": 40, "550 nm": 56, "633 nm": 61, "650 nm": 60}, "permittivity_at_633_nm": {"ε1": -4.3, "ε2": 27}, "dip_in_reflectance": {"wavelength_nm": 420, "reflectance_percent": 38}, "interband_ε2": {"0.5 eV": 36, "0.75 eV": 36, "1 eV": 32, "1.25 eV": 35, "1.5 eV": 36, "2 eV": 25, "3 eV": 11, "5 eV": 6.7}, "plasmonic_quality_−ε1/ε2_at_633_nm": 0.16, "colour_CIELAB": {"L*": 80, "a*": -1, "b*": 15, "C*": 15}, "sunlight_absorbed_by_an_opaque_piece_percent": 44, "daylight_through_a_10_nm_film_percent": 25, "width_of_hyperbolic_range_eV": 0.0, "absorption_of_a_small_sphere_in_water_um2_per_um3": {"400 to 700 nm": 17, "700 to 1350 nm": 3.7}, "mean_interband_ε2_from_800_to_2500_nm": 34}, "ground_state": {"method": "r²SCAN", "program": "dft", "energy_above_hull_meV_per_atom": 1, "magnetic_order": "none"}, "notes_on_the_results": {"notes": ["The free electrons' plasma energy is 2.31 eV (2.2 across c and 2.5 along c). The plasmon is given for light polarised along c, where the crystal conducts best. That polarisation's ε₁ first rises through zero at 0.53 eV, but with an ε₂ of 38 that is too damped to count as a plasmon. The lowest zero that is sharp, or has little loss, is the plasmon at 17.63 eV.", "Up to 8 eV, the mean ε₂ of the transitions between bands has local peaks of 16 at 3.8 eV and 9.9 at 5.7 eV. For light polarised along c, the ε₂ of the transitions between bands is already over 1 at 0.3 eV, the lowest energy that is looked at, so no onset is given. A clear window, in which it stays under 1 just above the plasmon, is looked for only where the plasmon lies under 5 eV.", "At 633 nm, depending on the polarisation, it reflects 63% across c and 55% along c, a contrast of 8 points.", "Between 0.5 and 5 eV, a small sphere of it in water absorbs with its most prominent peak at 4.84 eV, where its cross-section for each volume is 66 μm² per μm³ and ε is −0.85 + 6.6i for the polarisation that absorbs most. The sphere's plasmon needs ε₁ near −3.5 and a small ε₂.", "From 2.18 eV to 2.76 eV, ε₁ is negative for one polarisation and positive for another, and that is the widest of several such stretches. But to count as hyperbolic it has to be larger in size than ε₂ in both, and no such range is 0.05 eV wide. Within that stretch it comes nearest at 2.63 eV, where ε is −2.2 + 10i across c and 2.4 + 12i along c."]}, "run_times": {"this_property": ["r²SCAN single point with independent-particle optics (9 atoms, 396 k-points, 85 empty bands, k·p interpolation between the k-points): 20 min on 4 vCPUs (AMD EPYC)."]}}